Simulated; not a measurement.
{"formula": "GeO2", "space_group": "Pna2_1", "property": "electric field gradients and quadrupole couplings", "method": {"name": "r²SCAN", "program": "dft", "known_error": "In our tests on 74 crystals, 83 quadrupole couplings of various elements lay typically 10% from the measured ones, and within 25% four times in five, though small ones can be far off."}, "notes": ["The gradients are for atoms at rest. Vzz is the tensor's principal value of largest size. A coupling is the size of eQVzz/h, for the isotope's tabulated quadrupole moment Q (Stone, IAEA, INDC(NDS)-0833, 2021). A site's number counts its element's sites in the structure's order.", "The remaining notes are on the crystal's structure and ground state.", "The gap in r²SCAN is typically 20 to 30% too narrow, by our tests."], "caution": "Some of these results are doubtful; see the notes after them.", "structure": {"cell": {"a": 5.147, "b": 7.116, "c": 5.051}, "sites": [["Ge", "4a", 0.0668, 0.1247, 0], ["O", "4a", 0.0287, 0.08, 0.3379], ["O", "4a", 0.1111, 0.674, 0.4196]], "relaxed_in": "r²SCAN", "starting_structure": "a calculated one from the Alexandria database"}, "values": {"sites": {"Ge": {"Vzz_1e21_V_per_m2": -1.43, "asymmetry": 0.97, "isotope": "73Ge", "quadrupole_coupling_size_MHz": 6.77, "highest_NQR_line_MHz": 1.04}, "O1": {"Vzz_1e21_V_per_m2": 12.2, "asymmetry": 0.55, "Vzz_axis": "at 24° to its shortest bond (to Ge)", "isotope": "17O", "quadrupole_coupling_size_MHz": 7.57, "highest_NQR_line_MHz": 2.16}, "O2": {"Vzz_1e21_V_per_m2": 12.0, "asymmetry": 0.62, "Vzz_axis": "at 26° to its shortest bond (to Ge)", "isotope": "17O", "quadrupole_coupling_size_MHz": 7.43, "highest_NQR_line_MHz": 2.09}}}, "ground_state": {"method": "r²SCAN", "program": "dft", "energy_above_hull_meV_per_atom": 73, "magnetic_order": "none"}, "notes_on_the_results": {"notes": ["By Löwdin's projections, O1's p orbital along the axis of Vzz holds 1.49 electrons, and the two across it 1.80 each on average; O2's p orbital along the axis of Vzz holds 1.49 electrons, and the two across it 1.79 each on average. These counts move charge from anions to cations, so they compare only between sites with like neighbours, and to about 0.03 electron. In our tests such counts followed large changes of a gradient, but not always those of about 10%.", "Where the asymmetry is near 1, Vzz's sign and axis say little.", "The remaining notes are on the crystal's structure and ground state.", "The crystal lies 73 meV per atom above another structure of this formula, one from the Materials Project in space group P4_2/mnm."]}, "run_times": {"this_property": ["r²SCAN single point with electric field gradients (12 atoms, 200 k-points): 15 s on 4 vCPUs (AMD EPYC).", "r²SCAN single point (12 atoms, 200 k-points): 21 s on 4 vCPUs (AMD EPYC).", "Together these used 2.4 vCPU-minutes."]}}